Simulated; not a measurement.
{"formula": "CaBi2Ta2O9", "space_group": "Cmc2_1", "property": "infrared spectrum", "method": {"name": "r²SCAN, from the harmonic vibrations at Γ and the Born charges", "program": "dft", "known_error": "In our tests of r²SCAN on 200 measured infrared and Raman lines of 41 crystals, half of the frequencies were within 1.6% and nine in ten within 7%, soft ones worst, but no intensity was compared with a measurement."}, "notes": ["By symmetry, the optical modes are 20A2, seen in Raman spectra alone; and 21A1 + 19B1 + 21B2, seen in both Raman and infrared spectra.", "Only a few kinds of bond are examined in naming a mode's motion, so it may also stretch others.", "The lines are at their harmonic, transverse frequencies. Stability away from Γ wasn't calculated. Intensities are areas, averaged over directions and for a mole of the formula as it's written. A relative one has the largest as 100, and is null where symmetry forbids the line. Brackets give the direction of the field that is absorbed. Only the main shares of the kinetic energy are given.", "r²SCAN can greatly overstate the polar distortion of a salt of Pb or Bi, and the frequencies and the static permittivity may then be well off.", "The values leave out spin–orbit coupling.", "The remaining notes are on the crystal's structure and ground state.", "With spin–orbit coupling a gap in r²SCAN is usually too narrow, so it needn't be nearer the real one than the gap without."], "caution": "Some of these results are doubtful; see the notes after them.", "structure": {"cell": {"a": 25.101, "b": 5.435, "c": 5.491}, "sites": [["Ca", "4a", 0, 0.2447, 0], ["Bi", "8b", 0.1989, 0.2213, 0.0418], ["Ta", "8b", 0.0815, 0.2525, 0.4659], ["O", "4a", 0, 0.3274, 0.4297], ["O", "8b", 0.0615, 0.0371, 0.7342], ["O", "8b", 0.0858, 0.4483, 0.1515], ["O", "8b", 0.1543, 0.1722, 0.4522], ["O", "8b", 0.251, 0.484, 0.2635]], "relaxed_in": "r²SCAN", "starting_structure": "a measured one from the Crystallography Open Database"}, "values": {"infrared_active_lines": 61, "strongest_line_cm-1": 217, "its_intensity_km_per_mol": 2596, "total_intensity_km_per_mol": 20468, "highest_polar_longitudinal_frequency_cm-1": 900, "lines": [{"frequency_cm-1": 40, "symmetry": "A1 (∥ c)", "relative_intensity": 4, "raman_active": true, "kinetic_energy": "Bi 54%, Ta 32%"}, {"frequency_cm-1": 43, "symmetry": "B2 (∥ b)", "relative_intensity": 4, "raman_active": true, "kinetic_energy": "Bi 63%, Ta 26%"}, {"frequency_cm-1": 51, "symmetry": "A2", "relative_intensity": null, "raman_active": true, "kinetic_energy": "Bi 91%"}, {"frequency_cm-1": 56, "symmetry": "B1 (∥ a)", "relative_intensity": 16, "raman_active": true, "kinetic_energy": "Bi 70%, Ta 16%"}, {"frequency_cm-1": 72, "symmetry": "B1 (∥ a)", "relative_intensity": 2, "raman_active": true, "kinetic_energy": "Bi 64%, Ta 24%"}, {"frequency_cm-1": 74, "symmetry": "A2", "relative_intensity": null, "raman_active": true, "kinetic_energy": "Bi 64%, Ta 34%"}, {"frequency_cm-1": 74, "symmetry": "B2 (∥ b)", "relative_intensity": 3, "raman_active": true, "kinetic_energy": "Bi 76%"}, {"frequency_cm-1": 82, "symmetry": "A2", "relative_intensity": null, "raman_active": true, "kinetic_energy": "Ta 65%, Bi 28%"}, {"frequency_cm-1": 86, "symmetry": "B1 (∥ a)", "relative_intensity": 6, "raman_active": true, "kinetic_energy": "Ta 72%"}, {"frequency_cm-1": 90, "symmetry": "A1 (∥ c)", "relative_intensity": 0, "raman_active": true, "kinetic_energy": "Bi 90%"}, {"frequency_cm-1": 107, "symmetry": "A2", "relative_intensity": null, "raman_active": true, "kinetic_energy": "Bi 96%"}, {"frequency_cm-1": 120, "symmetry": "A1 (∥ c)", "relative_intensity": 8, "raman_active": true, "kinetic_energy": "Bi 40%, O 30%, Ta 30%"}, {"frequency_cm-1": 135, "symmetry": "A2", "relative_intensity": null, "raman_active": true, "kinetic_energy": "Ta 80%"}, {"frequency_cm-1": 141, "symmetry": "A1 (∥ c)", "relative_intensity": 25, "raman_active": true, "kinetic_energy": "O 44%, Ta 42%"}, {"frequency_cm-1": 145, "symmetry": "B2 (∥ b)", "relative_intensity": 13, "raman_active": true, "kinetic_energy": "Bi 34%, O 33%, Ta 24%"}, {"frequency_cm-1": 150, "symmetry": "B1 (∥ a)", "relative_intensity": 5, "raman_active": true, "kinetic_energy": "Bi 68%, O 17%, Ta 15%"}, {"frequency_cm-1": 153, "symmetry": "A1 (∥ c)", "relative_intensity": 0, "raman_active": true, "kinetic_energy": "Ta 38%, O 38%, Bi 18%"}, {"frequency_cm-1": 157, "symmetry": "B2 (∥ b)", "relative_intensity": 10, "raman_active": true, "kinetic_energy": "Bi 35%, Ta 31%, O 18%"}, {"frequency_cm-1": 158, "symmetry": "B1 (∥ a)", "relative_intensity": 8, "raman_active": true, "kinetic_energy": "O 64%, Bi 19%, Ta 17%"}, {"frequency_cm-1": 168, "symmetry": "B2 (∥ b)", "relative_intensity": 13, "raman_active": true, "kinetic_energy": "O 58%, Ta 23%"}, {"frequency_cm-1": 172, "symmetry": "A1 (∥ c)", "relative_intensity": 17, "raman_active": true, "kinetic_energy": "O 60%, Ca 17%, Ta 15%"}, {"frequency_cm-1": 173, "symmetry": "A2", "relative_intensity": null, "raman_active": true, "kinetic_energy": "O 58%, Ta 30%"}, {"frequency_cm-1": 179, "symmetry": "B1 (∥ a)", "relative_intensity": 22, "raman_active": true, "kinetic_energy": "O 75%, Ta 16%"}, {"frequency_cm-1": 180, "symmetry": "B2 (∥ b)", "relative_intensity": 5, "raman_active": true, "kinetic_energy": "Ta 42%, O 25%, Bi 19%"}, {"frequency_cm-1": 187, "symmetry": "A1 (∥ c)", "relative_intensity": 29, "raman_active": true, "kinetic_energy": "O 54%, Ca 21%, Ta 17%"}, {"frequency_cm-1": 199, "symmetry": "A1 (∥ c)", "relative_intensity": 13, "raman_active": true, "kinetic_energy": "Ca 54%, O 31%"}, {"frequency_cm-1": 199, "symmetry": "A2", "relative_intensity": null, "raman_active": true, "kinetic_energy": "Ca 81%"}, {"frequency_cm-1": 202, "symmetry": "B2 (∥ b)", "relative_intensity": 2, "raman_active": true, "kinetic_energy": "Ca 53%, Ta 33%"}, {"frequency_cm-1": 217, "symmetry": "B2 (∥ b)", "relative_intensity": 100, "raman_active": true, "kinetic_energy": "O 71%, Ca 15%"}, {"frequency_cm-1": 220, "symmetry": "A1 (∥ c)", "relative_intensity": 12, "raman_active": true, "kinetic_energy": "O 78%"}, {"frequency_cm-1": 224, "symmetry": "B1 (∥ a)", "relative_intensity": 1, "raman_active": true, "kinetic_energy": "O 75%, Ca 20%"}, {"frequency_cm-1": 227, "symmetry": "A1 (∥ c)", "relative_intensity": 13, "raman_active": true, "kinetic_energy": "O 76%, Bi 19%"}, {"frequency_cm-1": 233, "symmetry": "B1 (∥ a)", "relative_intensity": 2, "raman_active": true, "kinetic_energy": "O 58%, Ca 35%"}, {"frequency_cm-1": 233, "symmetry": "A2", "relative_intensity": null, "raman_active": true, "kinetic_energy": "O 81%, Ta 15%"}, {"frequency_cm-1": 243, "symmetry": "B1 (∥ a)", "relative_intensity": 0, "raman_active": true, "kinetic_energy": "O 51%, Ta 25%, Ca 24%"}, {"frequency_cm-1": 250, "symmetry": "A2", "relative_intensity": null, "raman_active": true, "kinetic_energy": "O 89%"}, {"frequency_cm-1": 251, "symmetry": "B2 (∥ b)", "relative_intensity": 4, "raman_active": true, "kinetic_energy": "O 51%, Ca 40%"}, {"frequency_cm-1": 260, "symmetry": "A1 (∥ c)", "relative_intensity": 13, "raman_active": true, "kinetic_energy": "O 60%, Ca 39%"}, {"frequency_cm-1": 261, "symmetry": "B2 (∥ b)", "relative_intensity": 7, "raman_active": true, "kinetic_energy": "O 78%, Ca 16%"}, {"frequency_cm-1": 262, "symmetry": "B1 (∥ a)", "relative_intensity": 6, "raman_active": true, "kinetic_energy": "O 92%"}, {"frequency_cm-1": 268, "symmetry": "A2", "relative_intensity": null, "raman_active": true, "kinetic_energy": "O 80%, Ta 20%"}, {"frequency_cm-1": 272, "symmetry": "B2 (∥ b)", "relative_intensity": 14, "raman_active": true, "kinetic_energy": "O 86%"}, {"frequency_cm-1": 286, "symmetry": "B1 (∥ a)", "relative_intensity": 8, "raman_active": true, "kinetic_energy": "O 57%, Ta 39%"}, {"frequency_cm-1": 292, "symmetry": "A1 (∥ c)", "relative_intensity": 19, "raman_active": true, "kinetic_energy": "O 70%, Ta 18%"}, {"frequency_cm-1": 308, "symmetry": "A2", "relative_intensity": null, "raman_active": true, "kinetic_energy": "O 72%, Ta 22%"}, {"frequency_cm-1": 318, "symmetry": "A1 (∥ c)", "relative_intensity": 10, "raman_active": true, "kinetic_energy": "O 70%, Ta 19%"}, {"frequency_cm-1": 320, "symmetry": "A2", "relative_intensity": null, "raman_active": true, "kinetic_energy": "O 94%"}, {"frequency_cm-1": 322, "symmetry": "B2 (∥ b)", "relative_intensity": 11, "raman_active": true, "kinetic_energy": "O 61%, Ta 31%"}, {"frequency_cm-1": 328, "symmetry": "B1 (∥ a)", "relative_intensity": 81, "raman_active": true, "kinetic_energy": "O 78%, Ta 18%"}, {"frequency_cm-1": 328, "symmetry": "A1 (∥ c)", "relative_intensity": 0, "raman_active": true, "kinetic_energy": "O 91%"}, {"frequency_cm-1": 340, "symmetry": "B2 (∥ b)", "relative_intensity": 2, "raman_active": true, "kinetic_energy": "O 91%"}, {"frequency_cm-1": 348, "symmetry": "B2 (∥ b)", "relative_intensity": 1, "raman_active": true, "kinetic_energy": "O 92%"}, {"frequency_cm-1": 358, "symmetry": "A1 (∥ c)", "relative_intensity": 18, "raman_active": true, "kinetic_energy": "O 94%"}, {"frequency_cm-1": 365, "symmetry": "A2", "relative_intensity": null, "raman_active": true, "kinetic_energy": "O 99%"}, {"frequency_cm-1": 383, "symmetry": "A1 (∥ c)", "relative_intensity": 0, "raman_active": true, "kinetic_energy": "O 97%"}, {"frequency_cm-1": 385, "symmetry": "B1 (∥ a)", "relative_intensity": 20, "raman_active": true, "kinetic_energy": "O 97%"}, {"frequency_cm-1": 433, "symmetry": "B2 (∥ b)", "relative_intensity": 7, "raman_active": true, "kinetic_energy": "O 99%"}, {"frequency_cm-1": 441, "symmetry": "A1 (∥ c)", "relative_intensity": 0, "raman_active": true, "kinetic_energy": "O 92%"}, {"frequency_cm-1": 445, "symmetry": "A2", "relative_intensity": null, "raman_active": true, "kinetic_energy": "O 100%"}, {"frequency_cm-1": 452, "symmetry": "B1 (∥ a)", "relative_intensity": 2, "raman_active": true, "kinetic_energy": "O 96%"}, {"frequency_cm-1": 456, "symmetry": "B2 (∥ b)", "relative_intensity": 2, "raman_active": true, "kinetic_energy": "O 98%"}, {"frequency_cm-1": 458, "symmetry": "A2", "relative_intensity": null, "raman_active": true, "kinetic_energy": "O 100%"}, {"frequency_cm-1": 463, "symmetry": "A1 (∥ c)", "relative_intensity": 0, "raman_active": true, "kinetic_energy": "O 96%"}, {"frequency_cm-1": 471, "symmetry": "B2 (∥ b)", "relative_intensity": 0, "raman_active": true, "kinetic_energy": "O 99%"}, {"frequency_cm-1": 488, "symmetry": "A2", "relative_intensity": null, "raman_active": true, "kinetic_energy": "O 98%", "motion": "stretches Ta–O"}, {"frequency_cm-1": 504, "symmetry": "B1 (∥ a)", "relative_intensity": 44, "raman_active": true, "kinetic_energy": "O 99%"}, {"frequency_cm-1": 530, "symmetry": "B2 (∥ b)", "relative_intensity": 1, "raman_active": true, "kinetic_energy": "O 97%"}, {"frequency_cm-1": 557, "symmetry": "A2", "relative_intensity": null, "raman_active": true, "kinetic_energy": "O 98%"}, {"frequency_cm-1": 568, "symmetry": "B1 (∥ a)", "relative_intensity": 0, "raman_active": true, "kinetic_energy": "O 99%", "motion": "stretches Ta–O"}, {"frequency_cm-1": 576, "symmetry": "A2", "relative_intensity": null, "raman_active": true, "kinetic_energy": "O 99%", "motion": "stretches Ta–O"}, {"frequency_cm-1": 590, "symmetry": "A1 (∥ c)", "relative_intensity": 71, "raman_active": true, "kinetic_energy": "O 99%", "motion": "stretches Ta–O"}, {"frequency_cm-1": 593, "symmetry": "B2 (∥ b)", "relative_intensity": 69, "raman_active": true, "kinetic_energy": "O 99%", "motion": "stretches Ta–O"}, {"frequency_cm-1": 630, "symmetry": "B1 (∥ a)", "relative_intensity": 24, "raman_active": true, "kinetic_energy": "O 94%", "motion": "stretches Ta–O"}, {"frequency_cm-1": 640, "symmetry": "B2 (∥ b)", "relative_intensity": 8, "raman_active": true, "kinetic_energy": "O 95%", "motion": "stretches Ta–O"}, {"frequency_cm-1": 642, "symmetry": "A2", "relative_intensity": null, "raman_active": true, "kinetic_energy": "O 95%", "motion": "stretches Ta–O"}, {"frequency_cm-1": 651, "symmetry": "B1 (∥ a)", "relative_intensity": 3, "raman_active": true, "kinetic_energy": "O 97%", "motion": "stretches Ta–O"}, {"frequency_cm-1": 657, "symmetry": "A1 (∥ c)", "relative_intensity": 3, "raman_active": true, "kinetic_energy": "O 97%", "motion": "stretches Ta–O"}, {"frequency_cm-1": 766, "symmetry": "B1 (∥ a)", "relative_intensity": 5, "raman_active": true, "kinetic_energy": "O 98%", "motion": "stretches Ta–O"}, {"frequency_cm-1": 786, "symmetry": "A1 (∥ c)", "relative_intensity": 0, "raman_active": true, "kinetic_energy": "O 93%", "motion": "stretches Ta–O"}, {"frequency_cm-1": 899, "symmetry": "B2 (∥ b)", "relative_intensity": 0, "raman_active": true, "kinetic_energy": "O 100%", "motion": "stretches Ta–O"}, {"frequency_cm-1": 902, "symmetry": "A2", "relative_intensity": null, "raman_active": true, "kinetic_energy": "O 100%", "motion": "stretches Ta–O"}]}, "ground_state": {"method": "r²SCAN", "program": "dft", "energy_above_hull_meV_per_atom": 0, "magnetic_order": "none"}, "notes_on_the_results": {"notes": ["The second strongest line, at 328 cm⁻¹, is 81% as strong as the strongest, so a small error could make them change places.", "The Born charges, as means over directions and each element's atoms, are 2.50 for Ca, 4.50 for Bi, 7.39 for Ta and −2.92 for O. A line's dipole needn't follow from the mean Born charges, since their principal values run from 3.49 to 5.23 for Bi and from −5.75 to −1.47 for O.", "The remaining notes are on the crystal's structure and ground state.", "Learned potentials relaxed some other structures of this formula and put them higher, and DFT didn't calculate them, so one may still be lower.", "Without spin–orbit coupling, a wide gap in r²SCAN of an oxide of Bi is typically within about 10% of the measured edge of absorption."]}, "run_times": {"this_property": ["r²SCAN DFPT Γ-point phonons, permittivity and Born charges with their ground state (28 atoms, 36 k-points, further k-points of its own for the field's response): 5.5 min on 4 vCPUs (Intel Xeon 6975P-C).", "r²SCAN DFPT Γ-point phonons with their ground state (28 atoms, 100 k-points): 2.7 min on 16 vCPUs (AMD EPYC).", "Together these used 65 vCPU-minutes."]}}